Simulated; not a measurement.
{"formula": "Na3Y3ZrS8", "space_group": "R-3m", "property": "relaxed structure and formation energy", "method": {"name": "r²SCAN", "program": "dft", "known_error": "On compounds other than oxides and halides in our tests, it missed measured formation enthalpies by 0.06 eV per atom and volumes by 1.6% on average. Its competing phases and elements may have used any of our builds. Put on one zero, their energies agreed within 0.13 meV per atom in nine of ten, but about one magnetic run in fifty ended in another state."}, "notes": ["A learned potential took the relaxation's first steps, and DFT finished it. No distortion of lower symmetry was looked for, except any that an order of spins or orbitals brings, so the crystal may be unstable against one.", "The hull is built from a list of measured and predicted phases of these elements, in the same method. Most of those were relaxed by a learned potential and then loosely by DFT, which in a few left the potential's cell as it was.", "In our tests the cohesive energies of 22 transition metals missed by 0.4 eV per atom on average, and a compound carries its elements' errors in proportion.", "A label such as S1 counts that element's sites, in the structure's order.", "The formation energy is relative to bcc Na, hcp Y (ferromagnetic in r²SCAN, unlike the real metal; the moments lower that metal by about 40 meV per Y atom), ω-Zr (lower in r²SCAN than its usual form) and orthorhombic S₈.", "Our list of phases has no other structure of this formula, so none was compared.", "The gap in r²SCAN is typically 20 to 30% too narrow, by our tests."], "values": {"formation_energy_eV_per_atom": -2.076, "energy_above_hull_meV_per_atom": 0, "cohesive_energy_eV_per_atom": 5.07, "band_gap_eV": 2.23, "gap_is_direct": true, "least_direct_gap_eV": 2.23, "density_g_per_cm3": 3.19, "volume_Å3_per_atom": 23.69, "magnetic_order": "none", "dimensions_of_bonding": 3, "is_polar": false, "nearest_neighbours_Å": {"Zr–S": 2.6, "Y–S": 2.73, "Na–S": 2.9}, "neighbours": {"Na": "6 S at 2.90 Å [NaS₆ octahedron, angles 80 to 100°]", "Y": "6 S (2 at 2.73 and 4 at 2.74 Å) [YS₆ octahedron, angles 83 to 97°]", "Zr": "6 S at 2.60 Å [ZrS₆ octahedron]", "S1": "3 Y at 2.73 Å and 3 Na at 2.90 Å", "S2": "1 Zr at 2.60 Å, 2 Y at 2.74 Å and 2 Na at 2.90 Å"}, "shortest_distances_of_other_pairs_Å": {"Na–Na": 3.92, "Y–Y": 3.92, "Y–Zr": 3.92}, "lowest_mixture_of_other_formulas": [{"formula": "NaYS2", "space_group": "R-3m", "share_of_atoms": 0.8, "formation_energy_eV_per_atom": -2.146, "structure_is_from": "the Materials Project"}, {"formula": "ZrS2", "space_group": "P-3m1", "share_of_atoms": 0.2, "formation_energy_eV_per_atom": -1.793, "structure_is_from": "the Materials Project"}], "energy_above_that_mixture_meV_per_atom": -1}, "structure": {"cell": {"a": 7.848, "c": 19.983}, "sites": [["Na", "9d", 0.5, 0, 0.5], ["Y", "9e", 0.5, 0, 0], ["Zr", "3a", 0, 0, 0], ["S", "6c", 0, 0, 0.2571], ["S", "18h", 0.1583, 0.8417, 0.0729]], "relaxed_in": "r²SCAN", "before_relaxation": {"source": "a calculated one from the Alexandria database", "space_group": "R-3m", "cell": {"a": 7.864, "c": 20.26}, "sites": [["Na", "9d", 0.5, 0, 0.5], ["Y", "9e", 0.5, 0, 0], ["Zr", "3a", 0, 0, 0], ["S", "6c", 0, 0, 0.2576], ["S", "18h", 0.1585, 0.8415, 0.0724]]}}, "notes_on_the_results": {"notes": ["Through its 6 S, Na shares edges with 4 Na, 4 Y and 2 Zr, and corners with 6 Y. Through its 6 S, Y shares edges with 4 Na, 4 Y and 2 Zr, and corners with 6 Na. Through its 6 S, Zr shares edges with 6 Na and 6 Y.", "The relaxed crystal is itself among the listed phases, one from Alexandria.", "No moments survive from a start with parallel spins.", "The band gap is direct, at Γ."]}, "run_times": {"relaxation_and_ground_state": ["The learned potential PET-MAD, first guess at the structure, which DFT may not use (15 atoms): 16 s on 4 vCPUs (AMD EPYC).", "r²SCAN single point, 2 runs (15 atoms): 8 s (3×3×3 k-mesh, spin-polarised) and 8 s (5×5×5 k-mesh) on 4 vCPUs (AMD EPYC).", "r²SCAN relaxation (15 atoms, 3×3×3 k-mesh, 4 steps): 7 s on 4 vCPUs (AMD EPYC).", "r²SCAN single point with band energies, 2 runs (15 atoms, 3×3×3 k-mesh): 6 s (bands at 11 k-points) and 9 s (bands at 39 k-points) on 4 vCPUs (AMD EPYC).", "Together these used 3.6 vCPU-minutes."]}}